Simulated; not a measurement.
{"formula": "Hg3SnH4", "space_group": "P-1", "property": "plasma frequency and Fermi velocity", "method": {"name": "r²SCAN", "program": "The DFT code and BoltzTraP2 26.3.1", "known_error": "In our tests on 28 metals, its plasma frequencies missed the measured ones by 13% in the median and were mostly too high, most of all in the magnets Fe and FeSn, at 1.7 and 2.6 times the measured."}, "notes": ["BoltzTraP2 interpolated the bands from 722 irreducible k-points. The sums over the Fermi surface are at 300 K, without spin–orbit coupling. The plasma frequency is Drude's, unscreened. All electrons are taken to have one mean free path λ, which isn't calculated. Correlations that make electrons heavier are left out."], "values": {"plasma_frequency_eV": 5.47, "rms_fermi_velocity_1e5_m_per_s": 12.8, "resistivity_times_mean_free_path_1e-16_ohm_m2": 22.1, "lowest_plasma_frequency_eV": 4.78, "highest_plasma_frequency_eV": 6.36, "resistivity_times_mean_free_path_along_best_axis_1e-16_ohm_m2": 17.0, "resistivity_times_mean_free_path_along_worst_axis_1e-16_ohm_m2": 28.8}, "structure": {"cell": {"a": 3.124, "b": 5.672, "c": 8.876, "alpha": 100.9, "beta": 96.14, "gamma": 89.91}, "sites": [["Hg", "1a", 0, 0, 0], ["Hg", "2i", 0.4408, 0.499, 0.6629], ["Sn", "1e", 0.5, 0.5, 0], ["H", "2i", 0.1176, 0.954, 0.329], ["H", "2i", 0.1593, 0.0609, 0.393]], "relaxed_in": "r²SCAN", "starting_structure": "a calculated one from the Alexandria database"}, "ground_state": {"method": "r²SCAN", "program": "dft", "energy_above_hull_meV_per_atom": 102, "magnetic_order": "none"}, "notes_on_the_results": {"notes": ["The plasma frequency is 6.36 eV at 9° from [01−1], 5.15 at 5° from a and 4.78 at 21° from the normal to the ac plane, with a root mean square of 5.47. On their own k-mesh, these sums have 0.13 states per eV and atom at the Fermi level.", "The resistivity times λ is 17.0 × 10⁻¹⁶ Ω m² at 7° from [01−1], 23.5 at 6° from a and 28.8 at 22° from the normal to the ac plane, with a harmonic mean of 22.1."]}, "run_times": {"this_property": ["r²SCAN single point with band energies, 3 runs (8 atoms, 312 k-points): from 9 s (bands at 261 k-points) to 20 s (bands at 722 k-points) on 16 vCPUs (Intel Xeon), summing to 40 s.", "BoltzTraP2, band interpolation and Boltzmann transport, 2 runs (8 atoms, 4 bands): 8 s (261 irreducible k-points) and 8 s (722 irreducible k-points) on 4 vCPUs (AMD EPYC).", "Together these used 12 vCPU-minutes."]}}